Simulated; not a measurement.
{"formula": "Ba2PbB2S6", "space_group": "C2/m", "property": "band gap", "method": {"name": "HSE06, without phonons or spin–orbit coupling, but for the values that name the coupling", "program": "dft", "known_error": "In our tests on 150 semiconductors to which it gave 1 to 4 eV, HSE06 missed the measured gap by 0.3 eV on average, and was up to about 1 eV too narrow in ionic ones."}, "notes": ["HSE06's band edges were sought on its k-mesh, at points where the ground state's bands lie at or near their edges, and where its own levels pointed to a narrower gap. So a place that symmetry doesn't fix is usually taken from those bands, and is only rough.", "The change that spin–orbit coupling makes to the gap is from HSE06 made self-consistent with it.", "In our tests on 16 gaps under 4 eV, HSE06 with the coupling was 0.2 eV narrower than measured on average, and it can be 1 eV narrower in an ionic crystal.", "Coordinates of k are in the reciprocal axes of the conventional cell."], "structure": {"cell": {"a": 11.527, "b": 6.554, "c": 8.111, "beta": 118.07}, "sites": [["Ba", "4i", 0.206, 0, 0.7089], ["Pb", "2a", 0, 0, 0], ["B", "4i", 0.4621, 0, 0.2601], ["S", "4i", 0.2836, 0, 0.1525], ["S", "8j", 0.0537, 0.2621, 0.3156]], "relaxed_in": "r²SCAN+rVV10", "starting_structure": "a calculated one from the Alexandria database"}, "values": {"band_gap_eV": 1.98, "gap_type": "indirect", "valence_top_at": "near k = (0.05, 0.51, 0.48)", "conduction_bottom_at": "zone-boundary point k = (1, 0, −0.5)", "least_direct_gap_eV": 2.83, "least_direct_gap_at": "zone-boundary point k = (1, 0, −0.5)", "band_gap_with_spin_orbit_eV": 1.84, "least_direct_gap_with_spin_orbit_eV": 2.7}, "ground_state": {"method": "r²SCAN+rVV10", "program": "dft", "energy_above_hull_meV_per_atom": 50, "band_gap_eV": 1.54, "band_gap_with_spin_orbit_eV": 1.41, "magnetic_order": "none"}, "run_times": {"this_property": ["HSE06 single point with band energies, 2 runs (11 atoms): 13 s (16 k-points, bands at 3 k-points) and 25 s (36 k-points, bands at 7 k-points) on 16 vCPUs (Intel Xeon).", "HSE06+SOC single point with band energies (11 atoms, 16 k-points, bands at 3 k-points): 89 s on 16 vCPUs (Intel Xeon).", "Together these used 34 vCPU-minutes."]}}